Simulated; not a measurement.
{"formula": "CrMnRh2", "space_group": "P4/mmm", "property": "magnetocrystalline anisotropy and orbital moments", "method": {"name": "r²SCAN with spin–orbit coupling, in the projected form, by second variation, summed by tetrahedra", "program": "dft", "known_error": "On 20 ferromagnetic metals in our tests, given their measured structures and orders, it had the measured easy direction for 16 and the anisotropy constant within a factor of two for 10, but another order can reverse its sign. r²SCAN has no unique form for spins that can tilt. On 60 random magnets with small cells, in the DFT code but with smearing, older PAW data and coarser k-meshes, the spin–orbit part in its multicollinear form, which we trust less, differed from the projected form's by a median of 21%, and had the other sign for 6. In the projected form, second variation came within 10% of self-consistent runs for 56 of the 58 of those that had both."}, "notes": ["In the calculated order, spins are opposed in all of the Cr–Mn pairs at 2.74 Å and in none of the Cr–Cr pairs at 3.64 Å. The real crystal's pattern can be another.", "The anisotropy is for 0 K, and includes the dipolar energy. We haven't tested the orbital moments against measurements.", "The remaining notes are on the crystal's structure and ground state.", "r²SCAN can give a metal moments that are too large, or that the real one lacks, and can choose the wrong order."], "values": {"anisotropy_constant_MJ_per_m3": -1.13, "anisotropy_energy_meV_per_magnetic_atom": -0.19, "easy_plane_at_right_angles_to": "c", "direction_is_clear_of_the_k_point_error": true, "spin_magnetisation_T": 0.14, "orbital_moments_μB": {"spins along c": {"Cr": -0.002, "Mn": 0.018, "Rh": 0.006}, "spins along a": {"Cr": 0.009, "Mn": 0.021, "Rh": 0.006}}}, "structure": {"cell": {"a": 3.871, "c": 3.636}, "sites": [["Cr", "1a", 0, 0, 0], ["Mn", "1c", 0.5, 0.5, 0], ["Rh", "2e", 0, 0.5, 0.5]], "relaxed_in": "r²SCAN", "starting_structure": "a calculated one from the Alexandria database"}, "ground_state": {"method": "r²SCAN", "program": "dft", "energy_above_hull_meV_per_atom": 0, "magnetic_order": "ferrimagnetic"}, "notes_on_the_results": {"notes": ["Spin–orbit coupling is added to the collinear state by second variation. In r²SCAN the spin moments within atomic spheres are Cr −3.00, Mn 3.63, Rh 0.11 μB. The magnetic atoms are taken to be those of Cr and Mn.", "The spins lie in the plane at right angles to c. Along c they cost 0.192 meV per magnetic atom more, so K = −1.13 MJ/m³, to within about 0.05 from the k-points and how they are summed.", "In meV per magnetic atom, the energy along a less that along c is made of −0.267 from spin–orbit coupling in second variation with smearing, −0.002 from removing the smearing and +0.077 from the dipolar fields between the atoms (without a sample's shape). Half the change in each element's spin–orbit energy is Cr +0.031, Mn −0.015, Rh −0.282. That splits what two elements cause together equally between them, and would add up to the first part if second order were exact.", "Orbital moments are means over a site's atoms, projected on orthogonalised (Löwdin) atomic orbitals, in second variation, and positive where parallel to the atom's spin.", "The anisotropy field 2|K|/M would be 19.7 T, but no field, magnetic hardness or energy product is given as a value where μ₀M is under 0.2 T.", "The dipolar part is summed over the spin density of the run without spin–orbit coupling. It leaves out each atom's field on itself, taking an atom to be all the points that lie nearest to it.", "In its projected form, r²SCAN sees the spin density only along the direction that is being tested, so a tilt of the spins away from that direction has no exchange field.", "The finest k-mesh has 18,522 points. The directions' energies are summed on it by tetrahedra, which have no smearing but converge more slowly with the k-mesh. The density, the spin and orbital moments and the elements' shares have a Gaussian smearing of 0.1 eV. The PAW data and the cutoff, of 528 eV, are the defaults of the DFT code."]}, "run_times": {"this_property": ["r²SCAN single point (4 atoms, 686 k-points, spin-polarised): 33 s on 4 vCPUs (Intel Xeon).", "NumPy and SciPy, dipolar sum over the spin density: 4 s on 4 vCPUs (Intel Xeon).", "r²SCAN single point with force-theorem magnetic anisotropy, continued from the converged state, 2 runs (4 atoms, 686 k-points, spin-polarised): 3.1 min (5,488-point k-mesh for the non-self-consistent bands) and 5.0 min (18,522-point k-mesh for the non-self-consistent bands) on 4 vCPUs (Intel Xeon).", "Together these used 35 vCPU-minutes."]}}